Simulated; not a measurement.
{"formula": "CaAl2Sb2O7", "space_group": "R32", "property": "band gap", "method": {"name": "HSE06, without phonons or spin–orbit coupling, but for the values that name the coupling", "program": "dft"}, "notes": ["HSE06's band edges were sought on its k-mesh, at points where the ground state's bands lie at or near their edges, and where its own levels pointed to a narrower gap. So a place that symmetry doesn't fix is usually taken from those bands, and is only rough.", "The change that spin–orbit coupling makes to the gap is from HSE06 made self-consistent with it.", "Coordinates of k are in the reciprocal axes of the conventional cell."], "values": {"band_gap_eV": 4.31, "gap_type": "indirect", "valence_top_at": "Γ", "conduction_bottom_at": "near k = (0.33, 0.33, 0)", "least_direct_gap_eV": 4.65, "least_direct_gap_at": "near k = (0.33, 0.33, 0)", "band_gap_with_spin_orbit_eV": 4.3, "least_direct_gap_with_spin_orbit_eV": 4.63}, "structure": {"cell": {"a": 5.271, "c": 22.7}, "sites": [["Ca", "3a", 0, 0, 0], ["Al", "6c", 0, 0, 0.4239], ["Sb", "6c", 0, 0, 0.2221], ["O", "3b", 0, 0, 0.5], ["O", "18f", -0.0004, 0.6311, 0.0654]], "relaxed_in": "r²SCAN", "starting_structure": "a calculated one, made by putting other elements into a structure from the Materials Project or the Crystallography Open Database and relaxing it with the learned potential PET-OMat"}, "ground_state": {"method": "r²SCAN", "program": "dft", "energy_above_hull_meV_per_atom": 54, "band_gap_eV": 3.67, "band_gap_with_spin_orbit_eV": 3.65, "magnetic_order": "none"}, "notes_on_the_results": {"on_the_method": {"known_error": "In our tests on crystals other than halides to which it gave 4 to 6 eV, HSE06 missed 14 measured band gaps by 0.4 eV on average, nearly always too narrow, and 28 edges of absorption by as much, either way."}}, "run_times": {"this_property": ["HSE06 single point with band energies, 2 runs (12 atoms): 19 s (25 k-points, bands at 1 k-point) and 27 s (36 k-points, bands at 2 k-points) on 16 vCPUs.", "HSE06+SOC single point with band energies (12 atoms, 25 k-points, bands at 1 k-point): 52 s on 16 vCPUs (AMD EPYC).", "Together these used 26 vCPU-minutes."]}}